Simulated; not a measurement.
{"formula": "EuHg2", "space_group": "P6/mmm", "property": "magnetic ordering temperature, exchange couplings and magnons", "method": {"name": "r²SCAN+U (U = 5.4 eV on Eu) linear response, with a classical Monte Carlo", "program": "The DFT code and UppASD 6.0.2"}, "notes": ["These values belong to the calculated collinear order, which may well not be the real one, and another order would have others.", "The spins are turned slightly, with all the electrons free to relax, and the energy is mapped on E = −Σ J e·e over pairs of unit vectors, so a positive J favours parallel spins.", "The model leaves out anisotropy, which can hold a collinear order against a small gain.", "The Curie–Weiss temperature is much rougher than an ordering temperature, and can have the wrong sign where couplings compete.", "A coupling's neighbours are the number of such pairs that an atom of its first site has, on average.", "The values leave out spin–orbit coupling.", "The remaining notes are on the crystal's structure and ground state.", "r²SCAN puts Eu's filled 4f levels too high, which narrows the gap of a compound of divalent Eu or closes it, and its volume can be 5% too small.", "r²SCAN can choose the wrong magnetic order in a metal."], "caution": "Some of these results are doubtful; see the notes after them.", "values": {"neel_temperature_K": null, "mean_field_temperature_K": null, "curie_weiss_temperature_K": 40, "model_keeps_the_order": false, "magnon_bandwidth_meV": null, "mean_spins_with_what_they_induce_μB": {"Eu": 7.33}, "chief_couplings": [{"pair": "Eu–Eu", "distance_Å": 3.7, "neighbours": 2, "spins": "opposed", "J_meV": 2.55}, {"pair": "Eu–Eu", "distance_Å": 5.0, "neighbours": 6, "spins": "67% opposed", "J_meV": -1.3}, {"pair": "Eu–Eu", "distance_Å": 6.22, "neighbours": 12, "spins": "33% opposed", "J_meV": 0.57}, {"pair": "Eu–Eu", "distance_Å": 7.4, "neighbours": 2, "spins": "parallel", "J_meV": 0.38}, {"pair": "Eu–Eu", "distance_Å": 8.65, "neighbours": 6, "spins": "67% opposed", "J_meV": -0.41}, {"pair": "Eu–Eu", "distance_Å": 9.41, "neighbours": 12, "spins": "33% opposed", "J_meV": 0.15}, {"pair": "Eu–Eu", "distance_Å": 9.99, "neighbours": 6, "spins": "parallel", "J_meV": 0.39}]}, "measured": ["Measured: Curie-Weiss temperature 29 K (AlB2 type)."], "structure": {"cell": {"a": 4.997, "c": 3.7}, "sites": [["Eu", "1a", 0, 0, 0], ["Hg", "2d", "1/3", "2/3", 0.5]], "relaxed_in": "r²SCAN", "starting_structure": "a measured one from the Crystallography Open Database"}, "ground_state": {"method": "r²SCAN", "program": "dft", "energy_above_hull_meV_per_atom": 0, "magnetic_order": "antiferromagnetic"}, "notes_on_the_results": {"notes": ["Europium's couplings are weak, so they can be sensitive to the PAW data, to the U, and to the orbitals on which that acts, which here are orthogonalised pseudo-atomic ones.", "In this calculation it is a metal.", "All of one atom's couplings add up to: Eu +4.30 meV. In such a sum each counts as positive where it favours this order. The model fades them out between 12 and 24 Å, and each sum is of the faded ones, though the chief couplings are given whole. Couplings that aren't listed change these sums markedly. Pairs that the crystal's symmetry relates have different couplings in this order, which no Heisenberg model on a rigid lattice would give. One cause may be that the order strains the cell, so that the pairs' lengths differ from those listed by up to 0.02 Å. The couplings are therefore averaged, and then add up to: Eu +5.17 meV. In the model, parallel spins lie 2.6 meV per spin below this order, with the structure held.", "Cooled in UppASD, the model ends in another collinear order, 2.6 meV per spin below this order. That gain is 50.5% of the cooled state's energy. In that state the Eu–Eu pairs at 3.70 Å that are opposed in this order have a mean cosine of +1.00, and the Eu–Eu pairs at 5.00 Å that are opposed in this order have a mean cosine of +1.00. That is for the averaged couplings. With those that were calculated, a small turn lowers this order's energy markedly, so a canted state or another order may lie lower.", "In a classical Monte Carlo (UppASD) the cooled state orders at 32 K, against 40 K in mean field. Since that state isn't the collinear order that was calculated, neither of its temperatures is given as a value. Couplings from small turns may not hold so far from the calculated order, so they suggest only that turning some spins would lower it.", "The response is on a k-mesh of 600 points, with a smearing of 0.1 eV.", "A metal's distant couplings converge slowly. In our test on 142 metals of up to 16 atoms, by the force theorem, a k-mesh 1.5 times as fine, with the couplings faded out by 36 Å, changed the mean-field temperature by a median 1%. It changed those stiffnesses and magnon speeds that we would give as values by a median 3%, and one in ten by over 14%, and it reversed the order's stability against small turns in 9 of the metals.", "The remaining notes are on the crystal's structure and ground state.", "A non-collinear magnetic order, of which none was calculated, is likely to be lower."]}, "run_times": {"this_property": ["r²SCAN+U single point (6 atoms, 96 k-points, spin-polarised, light settings): 11 s on 4 vCPUs (AMD EPYC).", "r²SCAN+U single point with exchange couplings (6 atoms, 600 k-points, spin-polarised): 18 min on 16 vCPUs (Intel Xeon).", "UppASD, classical Heisenberg Monte Carlo temperature scan with the model's ground state (2 spins and 732 couplings per cell, supercells of some thousands of spins): 8.6 min on 2 vCPUs (AMD EPYC).", "Together these used 5.1 vCPU-hours."]}}